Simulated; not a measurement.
{"formula": "RbKMnCl4", "space_group": "P2_1/m", "property": "band gap", "method": {"name": "HSE06, without phonons or spin–orbit coupling", "program": "dft", "known_error": "We have no test on such salts of divalent manganese, and in our tests on ten ionic halides without moments, to which it gave 4 to 6 eV, HSE06 was 1.1 to 2.6 eV narrower than the measured band gap."}, "notes": ["Excitations within a partly filled d shell can absorb light far below this gap.", "Coordinates of k are in the reciprocal axes of the conventional cell.", "The remaining notes are on the crystal's structure and ground state.", "r²SCAN+U+rVV10 can choose the wrong magnetic order, or give one to a crystal that really has none."], "caution": "The crystal's structure or ground state is in some doubt; see the notes after the results.", "structure": {"cell": {"a": 7.124, "b": 7.011, "c": 8.88, "beta": 108.69}, "sites": [["Rb", "2e", 0.2298, 0.25, 0.4343], ["K", "2e", 0.2824, 0.25, 0.9462], ["Mn", "2e", 0.7277, 0.25, 0.8067], ["Cl", "2e", 0.9197, 0.25, 0.0769], ["Cl", "2e", 0.9171, 0.25, 0.6333], ["Cl", "4f", 0.5005, 0.495, 0.2486]], "relaxed_in": "r²SCAN+U+rVV10 (U = 1.7 eV on Mn)", "starting_structure": "a calculated one from the Alexandria database"}, "values": {"band_gap_eV": 5.31, "gap_type": "direct", "valence_top_at": "Γ", "conduction_bottom_at": "Γ", "least_direct_gap_eV": 5.31, "sizes_of_the_largest_moments_within_atomic_spheres_μB": {"Mn": 4.31}}, "ground_state": {"method": "r²SCAN+U+rVV10", "program": "dft", "energy_above_hull_meV_per_atom": 47, "band_gap_eV": 4.56, "magnetic_order": "antiferromagnetic", "kind_of_order_is_decided_in_this_method": false}, "notes_on_the_results": {"notes": ["The valence bands are as high at the zone-boundary point k = (0.5, 0, −0.5), to within 0.01 eV.", "The remaining notes are on the crystal's structure and ground state.", "The magnetic order is undecided, since the lowest states are too close to rank with confidence.", "The gap depends on the order: in r²SCAN+U+rVV10 and on the same k-points, another state, with a net moment of 5.0 μB per formula unit, has a gap that is 0.16 eV narrower."]}, "run_times": {"this_property": ["HSE06 single point with band energies (14 atoms, 18 k-points, bands at 6 k-points, spin-polarised): 60 s on 16 vCPUs (AMD EPYC)."]}}